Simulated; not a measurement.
{"formula": "NdSbO4", "space_group": "P2_1/c", "property": "elastic stiffness", "method": {"name": "r²SCAN, from the stresses under strains of about 1% with the atoms relaxed, at 0 K", "program": "our DFT code", "known_error": "In our tests of r²SCAN on semiconductors and insulators without moments, the bulk modulus was typically 6% from the measured one (167 crystals), and the shear modulus 4%, mostly too high (57)."}, "notes": ["The constants are the independent ones, in Voigt's notation, with x along a and y in the plane of a and b.", "The first three moduli are a polycrystal's, as Hill's means of Reuss's and Voigt's bounds, and they give the sound speeds and the Debye temperature. The hydrostatic bulk modulus is a single crystal's, in the limit of zero pressure. The minimum conductivity is Cahill's estimate of what vibrations alone would carry in the same solid fully disordered, at high temperature, and isn't the crystal's.", "An elastically stable crystal can still have unstable vibrations.", "With 4f held in the core, any softening from those electrons' order or their response to a strain is left out. In our tests on 19 such crystals of trivalent lanthanides, eight of them elements, the bulk modulus was typically 4% from the measured one.", "The values leave out spin–orbit coupling.", "The remaining notes are on the crystal's structure and ground state.", "Nd is calculated as trivalent, with its 4f electrons held in the core, so their moment and levels are left out. Its PAW file is pslibrary's, regenerated with an added f projector that was set by agreement with VASP.", "The gap in r²SCAN is usually too narrow, but the 4f levels that are left out, above all Pr's and Tb's, can really lie inside a wide gap, and make the real one narrower still.", "The ground state's values with spin–orbit coupling are our DFT code's without it, plus the changes that VASP finds in r²SCAN, since our DFT code can't add it with our PAW files that hold 4f electrons in the core."], "caution": "Some of these results are doubtful; see the notes after them.", "structure": {"cell": {"a": 7.678, "b": 5.52, "c": 7.675, "beta": 100.36}, "sites": [["Nd", "4e", 0.1508, 0.2258, 0.3994], ["Sb", "4e", 0.3365, 0.7317, 0.1987], ["O", "4e", 0.1203, 0.5237, 0.1735], ["O", "4e", 0.1729, 0.5032, 0.6298], ["O", "4e", 0.3325, 0.6417, 0.9452], ["O", "4e", 0.4398, 0.0886, 0.7968]], "relaxed_in": "r²SCAN", "starting_structure": "a calculated one from the Materials Project"}, "values": {"bulk_modulus_GPa": 157, "shear_modulus_GPa": 37.9, "young_modulus_GPa": 105, "poisson_ratio": 0.39, "elastically_stable": true, "elastic_constants_GPa": {"C11": 215, "C12": 99.4, "C13": 89.6, "C22": 303, "C23": 124, "C33": 297, "C44": 111, "C55": 57.5, "C66": 1.8, "C15": 5.6, "C25": 10.5, "C35": -5.3, "C46": -1.5}, "density_g_per_cm3": 6.85, "hydrostatic_bulk_modulus_GPa": 154, "bulk_modulus_bounds_GPa": [154, 160], "shear_modulus_bounds_GPa": [8.2, 67.6], "universal_anisotropy_index": 36, "bulk_over_shear_modulus": 4.14, "young_moduli_along_x_y_z_GPa": [173, 229, 231], "linear_compressibilities_along_x_y_z_per_TPa": [3.21, 1.55, 1.74], "longitudinal_sound_speed_km_per_s": 5.5, "transverse_sound_speed_km_per_s": 2.35, "mean_sound_speed_km_per_s": 2.66, "debye_temperature_K": 334, "minimum_lattice_thermal_conductivity_W_per_m_K": 1.0}, "ground_state": {"method": "r²SCAN", "program": "our DFT code", "energy_above_hull_meV_per_atom": 0, "magnetic_order_without_4f_moments": "none"}, "notes_on_the_results": {"notes": ["The crystal is so anisotropic that its polycrystal's shear modulus, and what follows from that, is only a rough guide. The stiffness against the strain ε₆ is so near zero that a small error could make the crystal unstable.", "The remaining notes are on the crystal's structure and ground state.", "Learned potentials relaxed some other structures of this formula and put them higher, and DFT didn't calculate them, so one may still be lower."]}, "run_times": {"this_property": ["Our DFT code, r²SCAN relaxation in a fixed cell for the elastic constants, 9 runs (24 atoms, 54 k-points): from 10 s (4 steps) to 46 s (6 steps) on 16 vCPUs, summing to 3.0 min."]}}